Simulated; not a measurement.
{"formula": "AuZnAl", "space_group": "Fddd", "property": "Bader charges", "method": {"name": "r²SCAN, with Bader's analysis of the density", "program": "our DFT code", "known_error": "In our tests on over 100 crystals, our DFT code's and VASP's mean charges of an element differed by 0.01 e in the median, and by about 0.3 e at most, in perchlorates, where our DFT code's match a calculation with all the electrons."}, "notes": ["A Bader charge is not an oxidation state: in a salt it's usually smaller, and in an alloy it also counts how the atoms share the space.", "Our own script averages the atoms' charges, and gives any maximum of the density on a bond between two like atoms of a non-metal or metalloid to those atoms.", "Electrons between the atoms, as in an electride, count as an atom's unless the density has a maximum there.", "The values leave out spin–orbit coupling."], "structure": {"origin_choice": 2, "cell": {"a": 8.525, "b": 8.592, "c": 11.884}, "sites": [["Au", "16f", 0.125, 0.3667, 0.125], ["Zn", "16g", 0.125, 0.125, 0.5059], ["Al", "16g", 0.125, 0.125, 0.2532]], "relaxed_in": "r²SCAN", "starting_structure": "a calculated one from the Alexandria database"}, "values": {"mean_charges_e": {"Au": -2.28, "Zn": 0.44, "Al": 1.84}, "mean_basin_volumes_Å3": {"Au": 31.2, "Zn": 14.9, "Al": 8.3}}, "ground_state": {"method": "r²SCAN", "program": "our DFT code", "energy_above_hull_meV_per_atom": 33, "magnetic_order": "none"}, "run_times": {"this_property": ["Our DFT code, r²SCAN single point with Bader charges (12 atoms, 432 k-points): 14 s on 16 vCPUs (AMD EPYC)."]}}